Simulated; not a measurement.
{"material": "PtSeS on MoSe₂", "family": "stacked monolayers of transition-metal dichalcogenides", "design": {"first": "MoSe2", "second": "PtSeS"}, "what": "The band offsets of one monolayer on another. The barrier for an electron is the second sheet's conduction edge less the first's, and for a hole the first's valence edge less the second's. Where a sheet's two faces are of different elements, the one named last faces the other sheet. A polar sheet's free structure may be given either way up. No sheet's stability was tested. Structures are Cartesian, in Å.", "method": "Each free sheet is relaxed in r²SCAN+rVV10 within its structure type, after a rough relaxation in PBEsol. Its band edges against the vacuum are HSE06's, with r²SCAN's shift by spin–orbit coupling. A slightly strained common cell, relaxed in r²SCAN+rVV10, adds the dipole that joining makes. It stands for a twisted or incommensurate stack, on which the spacing and binding depend. The sheets' mixing of states and screening of each other are left out, as are excitons, and an alloy is one ordered cell. All is in VASP, without spin polarisation.", "check_against_measurements": {"summary": "Five measured barriers for electrons, all between dichalcogenides of Mo, W or Pt, were missed by 0.07 eV on average, and the difference between two that share a sheet by 0.13 eV, against 0.29 for predicting no change. Three are differences of excitons' energies that neglect their binding, so are probably too small (Baranowski 2017, Catanzaro 2023, Zhao 2024), one is converted from a valence offset (Li 2021, with Goryca 2019's gaps), and the only one from tunnelling spectra was missed by 0.26 eV (Zhang 2025). No polar sheet, no sheet of Zr, Hf or Pd, and no gap or binding energy was checked.", "properties": {"barrier for electrons": {"bar": "missed, with only five measured junctions and four independent changes, where it asks for six of each (their error in a change was 0.13 eV, against 0.29 for predicting none)", "least_change_taken_as_resolved": "0.3 eV"}}, "failed": {"barrier for holes": "an error in a change of 1.12 eV, against a bar of 0.35 and 1.07 for predicting no change, mostly through three doubtful measurements among nine"}}, "first": {"name": "MoSe2", "formula": "MoSe2", "structure_type": "trigonal prisms, like MoS₂", "edges_against_the_facing_vacuum_eV": {"r2SCAN": {"valence": -5.551, "conduction": -3.987}, "HSE06": {"valence": -5.744, "conduction": -3.84}, "HSE06_with_spin_orbit_shift": {"valence": -5.643, "conduction": -3.849}}, "edges_in_this_cell's_zone": ["K", "K"], "gap_eV": 1.795, "least_direct_gap_eV": 1.795, "vacuum_rise_from_far_to_facing_side_eV": 0.0, "before_relaxing": {"symbols": ["Se", "Mo", "Se"], "cell": [[3.3536, 0.0, 0.0], [-1.6768, 2.904303, 0.0], [0.0, 0.0, 17.349461]], "positions": [[-0.0, 1.936202, 7.0], [0.0, 0.0, 8.674731], [-0.0, 1.936202, 10.349461]]}, "relaxed": {"symbols": ["Se", "Mo", "Se"], "cell": [[3.307754, 0.0, 0.0], [-1.653877, 2.864599, 0.0], [0.0, 0.0, 17.318361]], "positions": [[-0.0, 1.909733, 7.0], [-0.0, 0.0, 8.65918], [-0.0, 1.909733, 10.318361]]}}, "second": {"name": "PtSeS", "formula": "PtSeS", "structure_type": "octahedra, like CdI₂", "edges_against_the_facing_vacuum_eV": {"r2SCAN": {"valence": -6.623, "conduction": -4.838}, "HSE06": {"valence": -6.923, "conduction": -4.655}, "HSE06_with_spin_orbit_shift": {"valence": -6.786, "conduction": -4.675}}, "edges_in_this_cell's_zone": ["Γ", "0.45 Å⁻¹ from Γ"], "gap_eV": 2.111, "least_direct_gap_eV": 2.29, "vacuum_rise_from_far_to_facing_side_eV": 0.744, "before_relaxing": {"symbols": ["S", "Pt", "Se"], "cell": [[3.4463, 0.0, 0.0], [-1.72315, 2.984583, 0.0], [0.0, 0.0, 16.970596]], "positions": [[-0.0, 1.989722, 7.0], [0.0, 0.0, 8.359818], [1.72315, 0.994861, 9.970596]]}, "relaxed": {"symbols": ["S", "Pt", "Se"], "cell": [[3.606292, 0.0, 0.0], [-1.803146, 3.12314, 0.0], [0.0, 0.0, 16.576884]], "positions": [[-0.0, 2.082093, 7.0], [-0.0, 0.0, 8.224162], [1.803146, 1.041047, 9.576884]]}}, "alignment": "type II, with electrons in PtSeS and holes in MoSe₂, 1.13 eV apart", "barriers_from_first_into_second_eV": {"electron": -0.667, "hole": 0.983}, "stack": {"principal_strains": [[-0.0191, -0.0191], [0.0202, 0.0202]], "spacing_A": 3.39, "rigid_binding_meV_per_A2": 16.35, "rise_of_second_sheet_by_the_dipole_eV": 0.16, "before_relaxing": {"symbols": ["Se", "Mo", "Se", "Se", "Mo", "Se", "Se", "Mo", "Se", "Se", "Mo", "Se", "Se", "Mo", "Se", "Se", "Mo", "Se", "Se", "Mo", "Se", "Se", "Mo", "Se", "Se", "Mo", "Se", "S", "Pt", "Se", "S", "Pt", "Se", "S", "Pt", "Se", "S", "Pt", "Se", "S", "Pt", "Se", "S", "Pt", "Se", "S", "Pt", "Se"], "cell": [[9.73418, 0.0, 0.0], [-4.86709, 8.430047, 0.0], [0.0, 0.0, 23.234245]], "positions": [[-0.0, 1.873344, 7.0], [0.0, 0.0, 8.65918], [-0.0, 1.873344, 10.318361], [-1.622364, 4.68336, 7.0], [-1.622363, 2.810016, 8.65918], [-1.622364, 4.68336, 10.318361], [-3.244727, 7.493375, 7.0], [-3.244727, 5.620031, 8.65918], [-3.244727, 7.493375, 10.318361], [3.244726, 1.873344, 7.0], [3.244727, 0.0, 8.65918], [3.244726, 1.873344, 10.318361], [1.622363, 4.68336, 7.0], [1.622363, 2.810016, 8.65918], [1.622363, 4.68336, 10.318361], [-1e-06, 7.493375, 7.0], [-0.0, 5.620031, 8.65918], [-1e-06, 7.493375, 10.318361], [6.489453, 1.873344, 7.0], [6.489453, 0.0, 8.65918], [6.489453, 1.873344, 10.318361], [4.86709, 4.68336, 7.0], [4.86709, 2.810016, 8.65918], [4.86709, 4.68336, 10.318361], [3.244726, 7.493375, 7.0], [3.244726, 5.620031, 8.65918], [3.244726, 7.493375, 10.318361], [5.872389, 0.972862, 13.657361], [7.262985, 2.578585, 14.881523], [5.177089, 2.980015, 16.234245], [3.091194, 3.381447, 13.657361], [4.481791, 4.98717, 14.881523], [2.395895, 5.3886, 16.234245], [-2.471195, 8.198616, 13.657361], [3.786493, 1.374292, 14.881523], [1.700597, 1.775723, 16.234245], [0.31, 5.790031, 13.657361], [1.700597, 7.395754, 14.881523], [-0.385299, 7.797185, 16.234245], [-0.385298, 2.177154, 13.657361], [1.005298, 3.782877, 14.881523], [-1.080598, 4.184308, 16.234245], [3.786492, 6.994324, 13.657361], [0.31, 0.17, 14.881523], [7.958284, 0.571431, 16.234245], [6.567687, 4.585739, 13.657361], [-1.775896, 6.191462, 14.881523], [5.872388, 6.592893, 16.234245]]}, "relaxed": {"symbols": ["Se", "Mo", "Se", "Se", "Mo", "Se", "Se", "Mo", "Se", "Se", "Mo", "Se", "Se", "Mo", "Se", "Se", "Mo", "Se", "Se", "Mo", "Se", "Se", "Mo", "Se", "Se", "Mo", "Se", "S", "Pt", "Se", "S", "Pt", "Se", "S", "Pt", "Se", "S", "Pt", "Se", "S", "Pt", "Se", "S", "Pt", "Se", "S", "Pt", "Se"], "cell": [[9.73418, 0.0, 0.0], [-4.86709, 8.430047, 0.0], [0.0, 0.0, 23.258557]], "positions": [[0.00088, 1.873692, 7.0], [-0.000502, -0.00179, 8.678372], [0.004247, 1.869762, 10.354615], [-1.621588, 4.684038, 7.002669], [-1.620497, 2.811588, 8.68146], [-1.618291, 4.683252, 10.370499], [-3.244257, 7.491816, 7.001505], [6.489298, 5.61761, 8.684815], [-3.249678, 7.488603, 10.363979], [3.24543, 1.872801, 7.002884], [3.243858, -0.001601, 8.684878], [3.245064, 1.869077, 10.369823], [1.622453, 4.683742, 7.002888], [1.625176, 2.810116, 8.682793], [1.622926, 4.682996, 10.370993], [-0.00068, 7.493202, 7.002927], [0.00102, 5.620799, 8.685876], [-0.001104, 7.495103, 10.37205], [6.489072, 1.874627, 7.001785], [6.486794, 0.002484, 8.682178], [6.493787, 1.878453, 10.364365], [4.866771, 4.683056, 7.003233], [4.86671, 2.81062, 8.685703], [4.864884, 4.684303, 10.371334], [3.243305, 7.49302, 7.000652], [3.243755, 5.620041, 8.684441], [3.239603, 7.498536, 10.358431], [5.868911, 0.968903, 13.756165], [7.261572, 2.578826, 14.944677], [5.177001, 2.979501, 16.258557], [3.092361, 3.384155, 13.753091], [4.482639, 4.986052, 14.94708], [2.395827, 5.388566, 16.256469], [-2.464565, 8.204046, 13.756856], [3.786441, 1.374552, 14.944365], [1.700158, 1.776603, 16.255646], [0.308511, 5.789054, 13.75006], [1.700239, 7.394266, 14.941983], [-0.384464, 7.796979, 16.254684], [-0.391471, 2.181375, 13.76434], [1.004819, 3.784754, 14.942597], [-1.080955, 4.185107, 16.254937], [3.791877, 6.98651, 13.761305], [0.310223, 0.169929, 14.944016], [7.958057, 0.57074, 16.254623], [6.565096, 4.586236, 13.753377], [-1.775304, 6.192135, 14.941398], [5.873465, 6.592843, 16.255794]]}}, "run_times": ["r²SCAN+rVV10 relaxation of a free sheet in VASP, on 10×10 k-points (3 atoms): 293 s on 16 vCPUs (Intel Xeon).", "r²SCAN and HSE06 bands of a free sheet in VASP, on 18×18 k-points, 2 runs (3 atoms): 258 to 274 s each on 16 vCPUs (AMD EPYC, Intel Xeon).", "r²SCAN bands of a free sheet with spin–orbit coupling in VASP, on 36×36 k-points, 2 runs (3 atoms): 374 to 449 s each on 16 vCPUs (Intel Xeon).", "r²SCAN+rVV10 relaxation of a free sheet in VASP, on 9×9 k-points (3 atoms): 334 s on 16 vCPUs (Intel Xeon).", "r²SCAN+rVV10 search for the stack's spacing in VASP, on 3×3 k-points (48 atoms): 2,068 s on 16 vCPUs (AMD EPYC).", "r²SCAN+rVV10 relaxation of the stack in VASP, on 3×3 k-points (48 atoms): 2,905 s on 16 vCPUs (AMD EPYC).", "r²SCAN+rVV10 energy and dipole of the stack in VASP, on 3×3 k-points (48 atoms): 906 s on 16 vCPUs (Intel Xeon).", "r²SCAN+rVV10 energy and dipole of the stack's lower sheet in VASP, on 3×3 k-points (27 atoms): 630 s on 16 vCPUs (Intel Xeon).", "r²SCAN+rVV10 energy and dipole of the stack's upper sheet in VASP, on 3×3 k-points (21 atoms): 387 s on 16 vCPUs (Intel Xeon)."]}